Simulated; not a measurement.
{"material": "Ta(110) on TaN(10−10) (tungsten carbide structure)", "family": "metal films on ceramics with which they would react", "design": {"metal": "Ta(110)", "substrate": "theta-TaN(10-10)"}, "interface": "Ta(110) on TaN(10−10) (tungsten carbide structure)", "metal_structure": "bcc", "model": "A clean film on a clean face, at 0 K. It is strained to a common cell with at least six of its atoms to a layer, and never to a smaller one or a multiple of that, even where the two lattices match, so it usually meets the face at many different sites. The work of adhesion is the work to part them, or twice the metal's surface energy if that is less. The contact angle follows from it by the Young–Dupré equation.", "method": "r²SCAN+rVV10 with PAW at 450 eV, in the DFT code. The learned potential PET-MAD searched for the face's reconstruction and the film's placing, and DFT relaxed the lowest that it found, with the ceramic's lower half held and the film's outer layers rigid. There is no dipole correction. Each material's crystal and surface energy, and an insulator's band edges, were calculated once beforehand, and aren't among this design's timed runs.", "check_against_measurements": {"summary": "This method failed its check. On 45 pairs that would react, changes in the work of adhesion were 1.3 J/m² from those of liquid drops, mostly read at second hand, where 0.45 was allowed and predicting none gives 0.94. Under half of the large changes had the right sign. The drops' works were divided by 0.78, for temperature. A real drop lies on the products of its reaction, while this film lies on the unreacted crystal. The angle was not scored, and the height and any barrier are unchecked.", "properties": {}}, "work_of_adhesion_J_per_m2": 4.08, "work_to_part_J_per_m2": 4.08, "work_to_part_before_sides_relax_J_per_m2": 4.91, "work_to_part_by_PET_MAD_J_per_m2": 3.43, "given_back_as_sides_relax_J_per_m2": {"film": 0.36, "ceramic": 0.47}, "contact_angle_degrees": 65, "metal_surface_energy_J_per_m2": 2.86, "ceramic_surface_energy_mean_of_both_faces_J_per_m2": 2.44, "first_layer_above_highest_ceramic_atom_angstrom": 1.73, "first_layer_to_nearest_ceramic_atom": {"Ta–Ta": {"least_angstrom": 2.84, "mean_angstrom": 3.0, "film_atoms": 10, "film_atoms_near_the_least": 10, "near_means_within_angstrom": 0.35}, "Ta–N": {"least_angstrom": 2.03, "mean_angstrom": 2.19, "film_atoms": 10, "film_atoms_near_the_least": 10, "near_means_within_angstrom": 0.35}}, "in_the_top_angstrom_of_a_cell_of_the_bare_face": "1 N and 1 Ta", "area_angstrom2": 75.9, "film_principal_strains": [0.0178, -0.0283], "angle_as_laid_between_film_shortest_in_plane_bond_and_face_shortest_repeat_degrees": 37.3, "k_mesh": [3, 3, 1], "crystals": ["TaN is indexed in P-6m2, with a = 2.930 Å, c = 2.880 Å, as DFT relaxed it. It started from the Crystallography Open Database's entry 1538016, which PET-MAD relaxed first."], "structure_relaxed_by_PET_MAD": {"cell_angstrom": [[0.0, -8.64, 0.0], [8.789, -2.88, 0.0], [0.0, 0.0, 28.706]], "elements": ["Ta", "Ta", "Ta", "Ta", "Ta", "Ta", "Ta", "Ta", "Ta", "N", "N", "N", "N", "N", "N", "N", "N", "N", "Ta", "Ta", "Ta", "Ta", "Ta", "Ta", "Ta", "Ta", "Ta", "N", "N", "N", "N", "N", "N", "N", "N", "N", "Ta", "Ta", "Ta", "Ta", "Ta", "Ta", "Ta", "Ta", "Ta", "N", "N", "N", "N", "N", "N", "N", "N", "N", "Ta", "Ta", "Ta", "Ta", "Ta", "Ta", "Ta", "Ta", "Ta", "N", "N", "N", "N", "N", "N", "N", "N", "N", "Ta", "Ta", "Ta", "Ta", "Ta", "Ta", "Ta", "Ta", "Ta", "Ta", "Ta", "Ta", "Ta", "Ta", "Ta", "Ta", "Ta", "Ta", "Ta", "Ta", "Ta", "Ta", "Ta", "Ta", "Ta", "Ta", "Ta", "Ta", "Ta", "Ta", "Ta", "Ta", "Ta", "Ta", "Ta", "Ta", "Ta", "Ta", "Ta", "Ta"], "positions_angstrom": [[4.371, -1.457, 5.958], [1.441, -1.457, 5.958], [4.371, -7.217, 5.958], [1.441, -7.217, 5.958], [7.301, -10.097, 5.958], [4.371, -4.337, 5.958], [1.441, -4.337, 5.958], [7.301, -7.217, 5.958], [7.301, -4.337, 5.958], [5.835, -8.658, 5.5], [2.905, -8.658, 5.5], [5.835, -5.778, 5.5], [2.905, -5.778, 5.5], [8.764, -8.658, 5.5], [5.835, -2.898, 5.5], [2.905, -2.898, 5.5], [8.764, -5.778, 5.5], [8.764, -2.898, 5.5], [5.86, -8.641, 8.303], [2.93, -8.641, 8.303], [5.86, -5.761, 8.303], [2.93, -5.761, 8.303], [0.0, -5.761, 8.303], [5.86, -2.881, 8.303], [2.93, -2.881, 8.303], [0.0, -2.881, 8.303], [0.0, -0.001, 8.303], [4.395, -7.2, 9.175], [1.465, -7.2, 9.175], [4.395, -4.32, 9.175], [1.465, -4.32, 9.175], [7.325, -7.2, 9.175], [4.395, -1.44, 9.175], [1.465, -1.44, 9.175], [7.325, -4.32, 9.175], [7.325, -10.08, 9.175], [4.401, -8.635, 10.844], [1.463, -8.644, 10.844], [4.399, -5.754, 10.858], [1.469, -5.762, 10.855], [7.332, -8.639, 10.863], [4.394, -2.877, 10.856], [1.463, -2.886, 10.858], [7.326, -5.76, 10.871], [7.321, -2.88, 10.864], [5.88, -7.186, 11.695], [2.939, -7.2, 11.661], [5.861, -4.313, 11.722], [2.932, -4.322, 11.7], [0.003, -4.329, 11.721], [5.867, -10.068, 11.687], [2.926, -1.442, 11.661], [-0.016, -1.456, 11.695], [-0.003, -7.214, 11.688], [5.829, -8.623, 13.404], [2.933, -8.638, 13.376], [5.864, -5.729, 13.444], [2.941, -5.76, 13.421], [0.013, -5.794, 13.436], [5.849, -2.845, 13.437], [2.921, -2.878, 13.42], [-0.001, -2.909, 13.443], [0.034, -0.016, 13.404], [4.43, -7.15, 14.049], [1.513, -7.226, 14.077], [4.376, -4.277, 14.248], [1.485, -4.362, 14.25], [7.36, -7.236, 14.363], [4.35, -1.413, 14.075], [1.434, -1.489, 14.047], [7.292, -4.283, 14.364], [7.326, -10.079, 14.258], [5.52, -12.342, 16.154], [4.016, -9.814, 16.092], [10.057, -13.369, 16.057], [7.999, -11.274, 16.113], [6.649, -8.888, 16.114], [4.591, -6.796, 16.059], [2.929, -12.959, 16.105], [10.634, -10.351, 16.095], [9.131, -7.822, 16.152], [7.324, -14.404, 16.11], [5.119, -13.706, 18.491], [3.388, -11.393, 18.494], [9.535, -15.102, 18.49], [7.762, -12.82, 18.524], [6.019, -10.534, 18.475], [4.254, -8.225, 18.528], [2.476, -5.894, 18.492], [10.397, -11.943, 18.529], [8.637, -9.632, 18.475], [6.891, -7.345, 18.524], [5.569, -12.1, 20.876], [3.811, -9.796, 20.876], [9.964, -13.54, 20.876], [8.206, -11.236, 20.876], [6.448, -8.932, 20.876], [4.69, -6.628, 20.876], [2.932, -12.964, 20.876], [10.842, -10.372, 20.876], [9.085, -8.068, 20.876], [7.327, -14.404, 20.876], [5.129, -13.684, 23.206], [3.372, -11.38, 23.206], [9.524, -15.124, 23.206], [7.766, -12.82, 23.206], [6.008, -10.516, 23.206], [4.25, -8.212, 23.206], [2.492, -5.908, 23.206], [10.403, -11.956, 23.206], [8.645, -9.652, 23.206], [6.887, -7.348, 23.206]]}, "structure_relaxed_by_DFT": {"cell_angstrom": [[0.0, -8.64, 0.0], [8.789, -2.88, 0.0], [0.0, 0.0, 28.706]], "elements": ["Ta", "Ta", "Ta", "Ta", "Ta", "Ta", "Ta", "Ta", "Ta", "N", "N", "N", "N", "N", "N", "N", "N", "N", "Ta", "Ta", "Ta", "Ta", "Ta", "Ta", "Ta", "Ta", "Ta", "N", "N", "N", "N", "N", "N", "N", "N", "N", "Ta", "Ta", "Ta", "Ta", "Ta", "Ta", "Ta", "Ta", "Ta", "N", "N", "N", "N", "N", "N", "N", "N", "N", "Ta", "Ta", "Ta", "Ta", "Ta", "Ta", "Ta", "Ta", "Ta", "N", "N", "N", "N", "N", "N", "N", "N", "N", "Ta", "Ta", "Ta", "Ta", "Ta", "Ta", "Ta", "Ta", "Ta", "Ta", "Ta", "Ta", "Ta", "Ta", "Ta", "Ta", "Ta", "Ta", "Ta", "Ta", "Ta", "Ta", "Ta", "Ta", "Ta", "Ta", "Ta", "Ta", "Ta", "Ta", "Ta", "Ta", "Ta", "Ta", "Ta", "Ta", "Ta", "Ta", "Ta", "Ta"], "positions_angstrom": [[4.371, -1.457, 5.958], [1.441, -1.457, 5.958], [4.371, -7.217, 5.958], [1.441, -7.217, 5.958], [7.301, -10.097, 5.958], [4.371, -4.337, 5.958], [1.441, -4.337, 5.958], [7.301, -7.217, 5.958], [7.301, -4.337, 5.958], [5.835, -8.658, 5.5], [2.905, -8.658, 5.5], [5.835, -5.778, 5.5], [2.905, -5.778, 5.5], [8.764, -8.658, 5.5], [5.835, -2.898, 5.5], [2.905, -2.898, 5.5], [8.764, -5.778, 5.5], [8.764, -2.898, 5.5], [5.86, -8.641, 8.303], [2.93, -8.641, 8.303], [5.86, -5.761, 8.303], [2.93, -5.761, 8.303], [0.0, -5.761, 8.303], [5.86, -2.881, 8.303], [2.93, -2.881, 8.303], [0.0, -2.881, 8.303], [0.0, -0.001, 8.303], [4.395, -7.2, 9.175], [1.465, -7.2, 9.175], [4.395, -4.32, 9.175], [1.465, -4.32, 9.175], [7.325, -7.2, 9.175], [4.395, -1.44, 9.175], [1.465, -1.44, 9.175], [7.325, -4.32, 9.175], [7.325, -10.08, 9.175], [4.399, -8.635, 10.845], [1.462, -8.645, 10.845], [4.398, -5.755, 10.857], [1.465, -5.763, 10.854], [7.328, -8.639, 10.862], [4.396, -2.877, 10.854], [1.463, -2.885, 10.857], [7.325, -5.76, 10.869], [7.322, -2.881, 10.862], [5.878, -7.187, 11.707], [2.934, -7.201, 11.674], [5.86, -4.304, 11.729], [2.93, -4.32, 11.705], [0.001, -4.336, 11.729], [5.866, -10.068, 11.698], [2.927, -1.439, 11.674], [-0.017, -1.453, 11.707], [-0.006, -7.212, 11.698], [5.825, -8.626, 13.406], [2.93, -8.64, 13.382], [5.863, -5.73, 13.435], [2.935, -5.763, 13.398], [0.006, -5.792, 13.421], [5.855, -2.848, 13.421], [2.926, -2.878, 13.398], [-0.002, -2.91, 13.435], [0.036, -0.015, 13.406], [4.412, -7.143, 14.007], [1.501, -7.22, 14.046], [4.373, -4.268, 14.203], [1.488, -4.373, 14.203], [7.357, -7.234, 14.336], [4.36, -1.421, 14.045], [1.448, -1.498, 14.007], [7.293, -4.287, 14.336], [7.325, -10.08, 14.252], [5.501, -12.434, 16.11], [4.089, -9.799, 16.057], [10.123, -13.284, 16.013], [7.919, -11.298, 16.084], [6.732, -8.865, 16.085], [4.529, -6.877, 16.013], [2.931, -12.961, 16.083], [10.563, -10.364, 16.059], [9.15, -7.728, 16.109], [7.325, -14.401, 16.091], [5.114, -13.74, 18.445], [3.394, -11.398, 18.438], [9.536, -15.062, 18.444], [7.763, -12.83, 18.495], [6.028, -10.554, 18.433], [4.249, -8.236, 18.493], [2.467, -5.885, 18.438], [10.401, -11.927, 18.493], [8.622, -9.608, 18.433], [6.887, -7.333, 18.495], [5.566, -12.097, 20.775], [3.808, -9.793, 20.775], [9.961, -13.537, 20.775], [8.203, -11.233, 20.775], [6.445, -8.929, 20.775], [4.687, -6.625, 20.775], [2.929, -12.961, 20.775], [10.84, -10.369, 20.775], [9.082, -8.065, 20.775], [7.324, -14.401, 20.775], [5.127, -13.681, 23.105], [3.369, -11.377, 23.105], [9.522, -15.121, 23.105], [7.764, -12.817, 23.105], [6.006, -10.513, 23.105], [4.248, -8.209, 23.105], [2.49, -5.905, 23.105], [10.4, -11.953, 23.105], [8.643, -9.649, 23.105], [6.885, -7.345, 23.105]]}, "notes_on_the_results": {"warnings": ["The ceramic's top, from which the height is taken, is at its highest N, and 0.28 Å above the bare face's. Of the atoms in its outer 1 Å, 5 of 9 N have risen by 0.15 to 0.28 Å. The rest have kept their heights within 0.1 Å.", "By PET-MAD's energies of known phases, these two would react, by 0.15 eV an atom. This is their contact before any new phase has grown."]}, "run_times": ["search of a film's placings with PET-MAD (112 atoms): 82 s on 16 vCPUs (AMD EPYC).", "r²SCAN+rVV10 relaxation of a slab, 5 runs (40 to 112 atoms): 37 to 297 s each on 16 vCPUs (Intel Xeon)."]}